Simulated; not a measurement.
{"formula": "La6CP2Se3", "space_group": "C2/m", "property": "orbital make-up of the electronic states", "method": {"name": "r²SCAN+rVV10, with Löwdin's projections of the states", "program": "our DFT code", "known_error": "In our tests on 61 crystals, our DFT code and VASP agreed within 0.05 eV on a centre and 1 point on a share nine times in ten, but another choice of orbitals often changes a share by 10 to 60% of itself, and typically moves a centre by 0.1 eV, or by 0.3 for an early metal's d and 0.7 for a metal's p."}, "notes": ["Our DFT code projects the states on free atoms' orbitals, made orthogonal by Löwdin's method, and our own script averages over energy, so counts and shares are approximate.", "A shell's centre is the mean energy of the middle 80% of its filled states, over all its element's atoms, and its marks are the means around their 10% and 90% points. Its count includes its share of the bonds, so a formally empty shell has one too.", "Energies are from the Fermi level, and states are counted down to −12 eV, or −17 for La 5d, C 2p, P 3p and Se 4p. A shell may have gaps between its marks, so its centre is a mean and needn't be a level. Weight in a distant band can pull a mark far out, and the centre too.", "Densities of states are of both spins, and are converged to about 5%, except beside narrow peaks and in dips. Those at the Fermi level are averaged over about 0.1 eV, so beside a steep edge they take in its tail.", "The rest of the states lies in shells that aren't named, such as most elements' outer s, or in no orbital, as between the atoms. Most metals' empty p shells aren't projected on, so their neighbours' counts and shares take in part of that weight.", "The d shell of La is wide enough to take in part of the neighbours' states, so its weight in the filled states and at the Fermi level can be too high.", "The f shell of La is empty in the free atom, so its count is mixed in from other states, and its weight in the filled states and at the Fermi level depends much on the projection.", "These states are calculated without spin–orbit coupling, which would split Se 4p."], "values": {"filled_shells": {"La 5d": {"electrons_per_atom": 1.9, "centre_eV": null, "lower_mark_eV": null, "upper_mark_eV": -0.6}, "La 4f": {"electrons_per_atom": 0.2, "centre_eV": -2.28, "lower_mark_eV": -4.9, "upper_mark_eV": -0.5}, "C 2p": {"electrons_per_atom": 3.2, "centre_eV": -1.33, "lower_mark_eV": -1.8, "upper_mark_eV": -1.1}, "P 3p": {"electrons_per_atom": 3.8, "centre_eV": -2.49, "lower_mark_eV": -3.4, "upper_mark_eV": -2.1}, "Se 4p": {"electrons_per_atom": 4.5, "centre_eV": -3.87, "lower_mark_eV": -4.5, "upper_mark_eV": -2.7}}, "states_at_the_fermi_level_per_eV_per_atom": 0.35, "mean_states_per_eV_per_atom_in_ranges_from_the_fermi_level": {"−1.5 to 0 eV": 0.41, "−0.3 to 0 eV": 0.29, "0 to 0.3 eV": 0.38, "0 to 1.5 eV": 0.55}, "shares_at_the_fermi_level_percent": {"La 5d": 78, "La 4f": 10, "Se 4p": 4, "P 3p": 3, "C 2p": 2, "the rest": 4}, "states_at_the_fermi_level_per_eV_per_atom_of_its_element": {"La 5d": 0.55, "La 4f": 0.068, "C 2p": 0.088, "P 3p": 0.063, "Se 4p": 0.057}}, "structure": {"cell": {"a": 18.541, "b": 4.184, "c": 8.576, "beta": 104.52}, "sites": [["La", "4i", 0.152, 0, 0.0841], ["La", "4i", 0.1688, 0, 0.5763], ["La", "4i", 0.4989, 0, 0.782], ["C", "2a", 0, 0, 0], ["P", "4i", 0.3344, 0, 0.667], ["Se", "2c", 0, 0, 0.5], ["Se", "4i", 0.3301, 0, 0.1644]], "relaxed_in": "r²SCAN+rVV10", "starting_structure": "a calculated one from the Alexandria database"}, "ground_state": {"method": "r²SCAN+rVV10", "program": "our DFT code", "energy_above_hull_meV_per_atom": 28, "magnetic_order": "none"}, "notes_on_the_results": {"notes": ["Part of La 5d lies far down, among the s bands, which pull its lower mark down to −8.7 eV, and can pull its centre too, which comes out at −2.99 eV, so neither is given as a value.", "Within 1.5 eV of the Fermi level the density of states, per eV and atom and averaged over about 0.1 eV, is highest (1.55) at −1.30 eV. It stays above half of that from −1.48 to −1.18 eV. Within 1.5 eV of the Fermi level it is lowest (0.057) at −0.85 eV."]}, "run_times": {"this_property": ["Our DFT code, r²SCAN+rVV10 single point with density of states (12 atoms, 405 k-points, 2,048-point k-mesh for the density of states): 1.8 min on 16 vCPUs (AMD EPYC)."]}}